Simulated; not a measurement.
{"formula": "ScVO4", "space_group": "Cmcm", "property": "point defect", "of": {"defect": "Sc vacancy"}, "method": {"name": "HSE06 supercell at one k-point, with the atoms held where r²SCAN left them after a search in PBEsol, and corrected for its size", "program": "VASP 6.6.1, with our DFT code for the band gap and the permittivities, and pydefect 0.10.1 for the correction", "known_error": "This sort of defect wasn't checked systematically, but donors' levels deeper than 0.1 eV were 0.3 eV from measured ones on average, and anion vacancies' 0.5 eV; it binds localised holes less deeply than our study in r²SCAN, by up to 2 eV in the widest gaps."}, "notes": ["Charges from +3 to −3 were calculated, in a supercell of 72 atoms whose images lie 9.5 Å apart. There, at one mean-value k-point, away from Γ, VASP relaxed 37 defect structures with PBEsol, and then, with r²SCAN, the best at each charge that the defect held. A relaxation stops, often at its first step in the second functional, once it is predicted to gain under 4 meV more in the first or 8 meV in the second, and that gain is counted. One that runs out of steps may have up to 50 meV left. The size correction (after Kumagai and Oba) uses a static permittivity of 12.6 to 14.8 by axis.", "At a charge of −1 or above, the vacancy's holes can bond the anions around it in many ways. So further starting structures brought those anions together, or moved one towards the empty site. The most promising new structures, if any, were also relaxed in r²SCAN, and count where it finds them clearly lower. A still lower one isn't ruled out.", "Only the nearest neighbours are listed, so longer bonds may be left out.", "The remaining notes are on the crystal's structure and ground state.", "In our tests on thirteen oxides of pentavalent V, the gap in r²SCAN was from 13% narrower than the measured one to 30% wider, and more often wider."], "caution": "Some of these results are doubtful; see the notes after them.", "structure": {"cell": {"a": 5.682, "b": 8.43, "c": 6.518}, "sites": [["Sc", "4a", 0, 0, 0], ["V", "4c", 0, 0.3599, 0.25], ["O", "8f", 0, 0.2449, 0.0433], ["O", "8g", 0.24, 0.9752, 0.25]], "relaxed_in": "r²SCAN", "starting_structure": "a calculated one from the Open Quantum Materials Database"}, "values": {"host_band_gap_eV": 4.63, "stable_charges": [2, 1, 0, -1, -3], "further_charges_may_be_stable": true, "transition_levels": [{"charges": "+2/+1", "above_valence_band_eV": null, "below_conduction_band_eV": null}, {"charges": "+1/0", "above_valence_band_eV": 1.37, "below_conduction_band_eV": 3.26}, {"charges": "0/-1", "above_valence_band_eV": 1.38, "below_conduction_band_eV": 3.25}, {"charges": "-1/-3", "above_valence_band_eV": 1.71, "below_conduction_band_eV": 2.92}]}, "ground_state": {"method": "r²SCAN", "program": "our DFT code", "energy_above_hull_meV_per_atom": 13, "magnetic_order": "none"}, "notes_on_the_results": {"notes": ["VASP then ran HSE06 on seven of the defect's structures and on the perfect cell, with the atoms held. Those are the states that were stable in r²SCAN or might become so, and the hybrid hasn't tested any other charge. The valence-band top is the perfect cell's highest level, moved by r²SCAN's step from its k-point to the true top, and the gap of 4.6 eV is HSE06's by our DFT code.", "A hybrid can put a charge's structures and spins in another order than r²SCAN does, and tends to favour bonds between anions. So any other one that r²SCAN had relaxed was to be repeated too, if by r²SCAN's differences of energy it would come within 0.2 eV of being stable in HSE06, within 0.5 eV at a charge that HSE06 hadn't yet run, or within 0.8 eV where it has more such bonds than r²SCAN's choice. That added one run, at a charge of +1, but that changes none of the stable states. One further state at a charge of +3 was left out, since r²SCAN holds its carriers only loosely. It may be stable all the same.", "As the Fermi level rises through the gap, the defect's charge goes from +2 to +1, then 0, then −1, then −3. (+1/0) lies 1.37 eV above the valence-band top and 3.26 eV below the conduction-band bottom. (0/−1) lies 1.38 eV above the valence-band top and 3.25 eV below the conduction-band bottom. (−1/−3) lies 1.71 eV above the valence-band top and 2.92 eV below the conduction-band bottom. It takes more than one electron at once (negative U), and there the charge −2 lies 0.19 eV higher.", "At a charge of −3, its 6 nearest O (at first 2.08 to 2.14 Å away) move about 0.25 Å outwards. At a charge of −1, one O atom nearby moves 1.3 Å, and then has 1 O at 1.46 Å. At a charge of 0, with one unpaired electron and 92% of the atoms' spin on two O, one O atom nearby moves 2.5 Å, into the empty site, and then has 1 O at 1.35 Å, while one other O atom moves 1.4 Å towards the site. At a charge of +1, one O atom nearby moves 2.0 Å, into the empty site, and then has 2 O at 1.45 to 1.49 Å, while 2 other O atoms move 1.0 to 1.5 Å. At a charge of +2, with one unpaired electron and 85% of the atoms' spin on three O, one O atom nearby moves 2.0 Å, into the empty site, and then has 2 O at 1.37 Å, while one other O atom moves 1.5 Å towards the site.", "At a charge of +2, HSE06 leaves a force of 2.0 eV/Å, net of any in the perfect cell, on an atom, so that state might gain up to some tenths of an eV by relaxing. With self-interaction taken out, the study in r²SCAN traps a hole 1.66 eV from the valence-band top, at a charge of −2. Methods can differ by half an eV or more on such a carrier, even on one structure.", "The study in r²SCAN has these doubts, which the hybrid hasn't tested. With the Fermi level at the valence-band top, V on Sc's site and a distant vacancy of V together may cost less, so there this vacancy may turn into such a pair.", "The charge 0 is stable by only 0.01 eV, which is within this method's error, so it may not be stable at all. In such a compound of V, HSE06's gap may be too wide as well as too narrow, and the levels' depths err with it.", "Separate calculations, on this crystal or similar ones, suggest that, at a charge of +2 or +1, the vacancy may have a lower structure than this search found. So the values that this is estimated to change most aren't given, and others may be off by some tenths of an eV. The other values and notes are for the structures that were found, which may persist behind a barrier that wasn't calculated.", "The remaining notes are on the crystal's structure and ground state.", "The crystal lies 13 meV per atom above another structure of this formula, a measured one (COD 4501809) in space group I4_1/amd."]}, "run_times": {"this_property": ["Our DFT code, r²SCAN single point (12 atoms, 60 k-points): 7 s on 4 vCPUs (AMD EPYC).", "Our DFT code, HSE06 single point with band energies (12 atoms, 45 k-points, bands at 5 k-points): 53 s on 16 vCPUs (AMD EPYC).", "Our DFT code, r²SCAN single point with band energies (12 atoms, 180 k-points, bands at 4 k-points): 8 s on 4 vCPUs (AMD EPYC).", "Our DFT code, r²SCAN DFPT Γ-point phonons, permittivity and Born charges with their ground state (12 atoms, 60 k-points, further k-points of its own for the field's response): 19 s on 16 vCPUs (AMD EPYC).", "pydefect, finite-size charge corrections, 60 runs: 2 to 4 s each on 4 vCPUs, summing to 2.7 min.", "Its runs, timed or not, include those on the perfect crystal, and the semilocal search for the defect's structures."]}}